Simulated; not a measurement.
{"property": "core-level binding energies and their shifts (XPS)", "surface": "amorphous HfO₂ with 6.7 OH per nm²", "species": "XeF2 (xenon difluoride), after a reaction on the surface. It is split into Xe (with no bond to the surface) and 2 × F (bonded to the surface's Hf). Within the adsorbate 2 Xe–F bonds opened. Within the slab 1 O–O bond formed.", "structure_from": "r²SCAN+rVV10 in our DFT code relaxed it, after a search with a learned potential. That search was for the whole adsorbate and met this product on the way, so other products may lie lower, and the barrier to it wasn't calculated. In that functional it lies at -3.09 eV from the clean slab and the free adsorbate.", "series": ["Core levels of the products of the adsorption of fluorinating gases on amorphous HfO₂ with 6.7 OH per nm², changing the gas", "Core levels of the products of the adsorption of XeF2 on hydroxylated amorphous oxides, changing the oxide", "Core levels of the products of the adsorption of XeF2 on hydroxylated HfO₂, changing its form and face"], "slab": "The slab was cut from a glass that the learned potential PET-MAD-S 1.6 quenched from the melt, and that r²SCAN+rVV10 relaxed to zero stress. Its lower part is held, and carries three split water molecules. That potential placed the water, and annealed the slab, and r²SCAN+rVV10 then chose among several forms. Here its cell has 63 O, 28 Hf, 14 H, Xe and 2 F in all, on 1.19 nm², which makes 0.84 of the added species per nm². This is one patch of 1.2 nm² of one glass, whose sites differ from each other and from other patches'.", "definition": "A binding energy is the energy that takes one electron out of that atom's core shell, with the other electrons relaxed and the nuclei held, as in the main line of an X-ray photoelectron spectrum (XPS). It counts from the clean face's vacuum level, with the substrate's own lines held where they are on the clean face, as spectra are aligned in practice. A measured spectrum counts from the sample's Fermi level, and so lies several eV lower, so it's the distances between the lines here, the substrate's included, that compare with one. A shift is this line less the other, so that a positive one is a higher binding energy. Its initial-state part is the change in the depth of the shell's Kohn–Sham level without a hole, and its final-state part is the rest, which is negative where the hole is better screened. Satellites, multiplets and vibrations are left out.", "method": "Plane-wave PAW DFT in VASP 6.6.1, in r²SCAN, HSE06 and PBEsol, all on that one structure, with a cutoff of 450 eV, real-space projectors, Gaussian smearing of 0.05 eV, the Γ point, and the Coulomb kernel cut off across the vacuum. The PAW files are O, Hf_sv_GW, H, Xe_GW and F. Each energy is the difference of two self-consistent total energies, with and without the hole (ΔSCF). The hole is spherical and has no spin, and the rest of the core is frozen. The runs have no spin. The electron leaves the slab. Our own classical correction turns the thin slab, with a hole in every cell, into a thick solid with one hole. It treats the hole as a charge in a layered dielectric (after Komsa and Pasquarello, Phys. Rev. Lett. 110, 095505, 2013), whose permittivity is the slab's own answer to a field in r²SCAN. With a hole the bands' fillings are held, with few or no empty bands, so VASP's warnings of too few bands and of their order are expected. The energy is minimised until a step gains under 3 meV, or for at most 16 steps (twice, if those still gain over 30), in PBEsol from the ground state's orbitals, and then in each other functional from the last one's. That aims at the state which grows out of the ground state, though where the hole pulls an empty level down, electrons can drift into it. Charges are Bader's, from critic2, and count the hole's own. They're only a rough guide to a shift, since a hole makes its atom's basin swell, and the border between two atoms of one element moves easily. So a species' gain of Bader electrons overstates what the hole draws from the slab, most of all where its atom is bonded to the surface. A bond here is a distance within about 0.4 Å of the sum of two covalent radii.", "scale": "The calculation gives only differences, so each functional is made to match one measured line of each element, which no shift depends on: F 1s at 694.31 eV in HF gas (as given by Beach, 1985); Xe 3d5/2 at 676.7 eV in Xe gas (as given by Schippers et al., 2014); Hf 4f7/2 at 14.2 eV from the Fermi level in hafnium (as given by the X-Ray Data Booklet), with HSE06 made to match r²SCAN on HfCl4 gas instead; O 1s at 539.9 eV in H2O gas (as given by Ozaki et al., 2016). ", "known_errors": "Our lab check was on OH, water and small molecules on oxides, half of them on TiO₂. r²SCAN missed 14 measured shifts between two lines of one element in one sample by 0.30 eV on average, or 11% of their mean size (HSE06 by 0.31 eV and PBEsol by 0.29 eV), and by 1.1 at most, and had the right sign in 14 of the 14 of 0.2 eV or more. It missed 4 distances between lines of unlike elements by 0.34 eV on average, or 0.16% (HSE06 by 0.26 eV and PBEsol by 0.53 eV), and by 0.5 at most. That met our own marks. It had no case like this one, with such a species on this sort of substrate, so these values' errors may be larger. A transition metal's own line in a compound is less sure: r²SCAN missed 6 measured shifts of Ti, Cr, Fe and Co between gases by 0.45 eV on average, or 18% (HSE06 by 0.30 eV). The scale of Hf is set in a metallic crystal, and carries over to other materials less well. On such scales r²SCAN's binding energies of gases were off from measurements by -0.1 to +0.1 eV for Sn, -1.2 to -0.3 eV for Ti, -1.1 to -0.3 eV for Cr, +0.3 to +0.4 eV for Fe and +0.2 to +0.9 eV for Co (at most 0.3%), and no other element was tested. A distance between such a line and another element's has that error too, and shifts between like compounds should be surer. On the molecules by which we chose the PAW files, r²SCAN's shifts differed on average from those of all-electron PySCF, whose whole core relaxes, by 0.03 eV for F (3%; 8 molecules; 0.01 eV in the final-state part alone), 0.04 eV for Xe (1%; 2 molecules; 0.05 eV in the final-state part alone), 0.04 eV for Hf (2%; 3 molecules; 0.25 eV in the final-state part alone) and 0.03 eV for O (2%; 8 molecules; 0.05 eV in the final-state part alone). In tests on a few insulators and semiconductors, a line moved by 0.03 eV on average and 0.16 at most with the holes twice as far apart, at the same coverage (21 holes, in PBEsol); by 0.03 eV on average and 0.10 at most with a thicker slab (9 holes, in PBEsol); by 0.01 eV on average and 0.08 at most with a finer k-mesh (15 holes, in PBEsol); by 0.03 eV on average and 0.13 at most with a cutoff of 600 eV and exact projectors (9 holes, in r²SCAN). Between our thin slabs of one compound, the distance of the substrate's own lines from each other varies by up to about 0.4 eV (0.7 in SrTiO₃). No shift of a surface species from a free molecule was checked against measurements, and such a one also has the error of the face's vacuum level. The lines are for this coverage, and include the field of the species in the other cells. In three PBEsol tests outside metals, a quarter of the coverage moved a line by 0.14 to 0.37 eV, or 14 to 27% of the species' change to the vacuum level. A line also depends on its structure: bonds 0.02 Å shorter moved one molecule's Hf 4f by 0.22 eV.", "substrate": {"about": "Its own lines are of a hole on one atom near the clean slab's middle, which is only 6 Å under its outermost atoms, moved by their initial-state shifts to the mean of that element's atoms there.", "binding_energy_eV": {"Hf 4f7/2": {"r²SCAN": 20.53, "HSE06": 20.5, "PBEsol": 20.19}, "O 1s": {"r²SCAN": 534.35, "HSE06": 534.35, "PBEsol": 534.51}}, "standard_deviation_of_those_atoms'_levels_in_r²SCAN_eV": {"Hf": 0.2, "O": 0.3}, "electronic_permittivity_in_the_slab's_middle_in_r²SCAN": 4.4, "change_of_the_vacuum_level_from_the_clean_face's_in_r²SCAN_eV": 0.53}, "lines": [{"line": "F 1s", "atom": "F1", "which_is": "F, bonded to 2 Hf of the surface", "atoms_like_it_with_itself": 1, "bond_lengths_ang": {"surface Hf": [2.13, 2.28]}, "height_over_the_clean_face's_outermost_heavy_atom_ang": -2.5, "binding_energy_eV": {"r²SCAN": 688.97, "HSE06": 688.89, "PBEsol": 688.93}, "shifts": [{"from": "free XeF2's F bonded to Xe", "eV": {"r²SCAN": -2.37, "HSE06": -2.33, "PBEsol": -2.53}, "initial-state_part_in_r²SCAN_eV": -1.31, "final-state_part_in_r²SCAN_eV": -1.06}], "in_r²SCAN": {"bader_charge_without_and_with_the_hole_e": [-0.77, -0.02], "species'_gain_of_bader_electrons_with_the_hole": 0.23, "correction_for_the_hole's_images_already_included_eV": 2.43}}, {"line": "Xe 3d5/2", "atom": "Xe2", "which_is": "Xe (which has no bond to the surface)", "atoms_like_it_with_itself": 1, "height_over_the_clean_face's_outermost_heavy_atom_ang": 0.2, "binding_energy_eV": {"r²SCAN": 674.63, "HSE06": 674.6, "PBEsol": 674.58}, "shifts": [{"from": "free XeF2's Xe bonded to 2 F", "eV": {"r²SCAN": -4.99, "HSE06": -5.23, "PBEsol": -4.9}, "initial-state_part_in_r²SCAN_eV": -3.99, "final-state_part_in_r²SCAN_eV": -1.0}], "in_r²SCAN": {"bader_charge_without_and_with_the_hole_e": [0.01, 0.96], "species'_gain_of_bader_electrons_with_the_hole": 0.08, "correction_for_the_hole's_images_already_included_eV": 2.95}}, {"line": "F 1s", "atom": "F3", "which_is": "F, bonded to Hf of the surface", "atoms_like_it_with_itself": 1, "bond_lengths_ang": {"surface Hf": [1.96]}, "height_over_the_clean_face's_outermost_heavy_atom_ang": -1.5, "binding_energy_eV": {"r²SCAN": 687.76, "HSE06": 687.67, "PBEsol": 687.8}, "shifts": [{"from": "free XeF2's F bonded to Xe", "eV": {"r²SCAN": -3.59, "HSE06": -3.55, "PBEsol": -3.67}, "initial-state_part_in_r²SCAN_eV": -2.65, "final-state_part_in_r²SCAN_eV": -0.94}], "in_r²SCAN": {"bader_charge_without_and_with_the_hole_e": [-0.74, 0.02], "species'_gain_of_bader_electrons_with_the_hole": 0.24, "correction_for_the_hole's_images_already_included_eV": 2.55}}, {"line": "Hf 4f7/2", "atom": "Hf4", "which_is": "surface Hf bonded to 7 O, and to F of the species", "atoms_like_it_with_itself": 2, "bond_lengths_ang": {"O": "1.99 to 2.29", "species F": [2.28]}, "height_over_the_clean_face's_outermost_heavy_atom_ang": -4.4, "binding_energy_eV": {"r²SCAN": 20.61, "HSE06": 20.61, "PBEsol": 20.23}, "shifts": [{"from": "the substrate's own line", "eV": {"r²SCAN": 0.09, "HSE06": 0.11, "PBEsol": 0.04}, "initial-state_part_in_r²SCAN_eV": 0.05, "final-state_part_in_r²SCAN_eV": 0.04}], "in_r²SCAN": {"bader_charge_without_and_with_the_hole_e": [2.62, 2.77], "range_of_the_like_atoms'_initial-state_shifts_from_this_one_eV": [0.0, 0.17], "correction_for_the_hole's_images_already_included_eV": 2.32}}, {"line": "O 1s", "atom": "O5", "which_is": "surface O bonded to O and 3 Hf", "atoms_like_it_with_itself": 2, "bond_lengths_ang": {"O": [1.46], "Hf": [2.26, 2.31, 2.47]}, "height_over_the_clean_face's_outermost_heavy_atom_ang": -4.6, "doubt": "Its energy was slow to settle, probably as electrons drifted into a level that the hole pulls down. So every functional's value may include some or all of that transfer, and a measured line may be split, or lie higher. ", "binding_energy_eV": {"r²SCAN": 536.78, "HSE06": 536.95, "PBEsol": 536.83}, "shifts": [{"from": "the substrate's own line", "eV": {"r²SCAN": 2.43, "HSE06": 2.6, "PBEsol": 2.32}, "initial-state_part_in_r²SCAN_eV": 2.39, "final-state_part_in_r²SCAN_eV": 0.04}], "in_r²SCAN": {"bader_charge_without_and_with_the_hole_e": [-0.68, -0.42], "range_of_the_like_atoms'_initial-state_shifts_from_this_one_eV": [0.0, 0.29], "correction_for_the_hole's_images_already_included_eV": 2.29}}, {"line": "Hf 4f7/2", "atom": "Hf6", "which_is": "surface Hf bonded to 6 O, and to F of the species", "atoms_like_it_with_itself": 1, "bond_lengths_ang": {"O": [2.1, 2.1, 2.11, 2.14, 2.25, 2.37], "species F": [1.96]}, "height_over_the_clean_face's_outermost_heavy_atom_ang": -3.1, "binding_energy_eV": {"r²SCAN": 20.71, "HSE06": 20.69, "PBEsol": 20.36}, "shifts": [{"from": "the substrate's own line", "eV": {"r²SCAN": 0.19, "HSE06": 0.2, "PBEsol": 0.17}, "initial-state_part_in_r²SCAN_eV": -0.04, "final-state_part_in_r²SCAN_eV": 0.23}], "in_r²SCAN": {"bader_charge_without_and_with_the_hole_e": [2.69, 2.85], "correction_for_the_hole's_images_already_included_eV": 2.4}}], "agreement_of_the_functionals": {"shifts_whose_sign_they_agree_on": 5, "shifts_whose_sign_they_disagree_on": 0, "other_shifts_within_0.1_eV_of_zero_in_one_or_more": 1, "their_mean_span": "0.17 eV, or 8% of the shifts' mean size"}, "clean_face's_top_atoms'_binding_energies_in_r²SCAN_eV": ["O bonded to H and 2 Hf, 2.6 Å deep: 535.39", "O bonded to H and 2 Hf, 1.3 Å deep: 536.52", "Hf bonded to 6 O, 3.3 Å deep: 20.79", "O bonded to H and Hf, 1.5 Å deep: 535.20", "Hf bonded to 7 O, 3.3 Å deep: 20.74", "O bonded to 3 Hf, 3.4 Å deep: 534.43", "O bonded to 4 Hf, 3.5 Å deep: 533.94", "O bonded to 4 Hf, 3.2 Å deep: 534.44"], "structure": {"about": "In Å, with z along the outward normal. The atoms with lines are numbered, and the rest of the species and the slab's nearest atoms follow.", "cell_ang": [[11.045, 0.0, 0.0], [-0.301, 10.819, 0.0], [0.0, 0.0, 24.0]], "atoms": ["F1 0.00 0.00 0.00", "Xe2 -1.83 -3.53 2.64", "F3 -3.38 -0.55 0.95", "Hf4 -0.98 -0.78 -1.90", "O5 1.25 -0.45 -2.08", "Hf6 -3.80 -1.64 -0.63", "O 0.69 -0.38 -3.43", "O -2.86 -0.14 -1.78", "O -1.77 -2.17 -0.66", "O -4.63 -2.19 -2.48", "O -0.73 1.32 -2.00", "O -1.52 -1.48 -3.83", "Hf 1.18 1.53 -0.90", "O -5.53 -2.07 0.56", "O 0.08 -2.72 -2.28", "O -5.26 0.02 -1.06", "H 1.57 -1.36 0.96", "O -3.46 -3.93 -1.11", "Hf 1.95 -2.72 -1.42", "O 3.18 1.00 -1.01", "H -5.63 -3.00 0.79", "O 1.41 2.17 -2.90", "O 1.88 1.64 1.16", "O 2.42 -2.55 -3.51", "O 2.30 -1.58 0.38", "H -5.59 1.08 1.68", "H 1.19 1.88 1.78", "O 3.79 -1.82 -1.54", "Hf 0.39 -2.41 -4.32", "O 3.64 0.24 -3.95"]}, "run_times": ["the ground state of a slab in VASP, in PBEsol and then r²SCAN and then HSE06, with its answer to a field (108 atoms): 3,695 s on 16 vCPUs (AMD EPYC).", "a core hole of a slab in VASP, in PBEsol and then r²SCAN and then HSE06, 6 runs (108 atoms): 1,124 to 2,178 s each on 16 vCPUs (AMD EPYC, Intel Xeon)."]}